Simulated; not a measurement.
{"formula": "MgRuRh6", "space_group": "P4/mmm", "property": "relaxed structure and formation energy", "method": {"name": "r²SCAN", "program": "dft", "known_error": "On alloys and other crystals with few anions or none in our tests, it missed measured formation enthalpies by 0.05 eV per atom and volumes by 1.5% on average. Its competing phases and elements may have used any of our builds. Put on one zero, their energies agreed within 0.13 meV per atom in nine of ten, but about one magnetic run in fifty ended in another state."}, "notes": ["A learned potential took the relaxation's first steps, and DFT finished it. No distortion of lower symmetry was looked for, except any that an order of spins or orbitals brings, so the crystal may be unstable against one.", "The hull is built from a list of measured and predicted phases of these elements, in the same method. Most of those were relaxed by a learned potential and then loosely by DFT, which in a few left the potential's cell as it was.", "In our tests the cohesive energies of 22 transition metals missed by 0.4 eV per atom on average, and a compound carries its elements' errors in proportion.", "The states at the Fermi level are averaged over about 0.1 eV.", "A label such as Rh1 counts that element's sites, in the structure's order.", "The formation energy is relative to hcp Mg, hcp Ru and fcc Rh.", "Our list of phases has no other structure of this formula, so none was compared."], "values": {"formation_energy_eV_per_atom": -0.118, "energy_above_hull_meV_per_atom": 28, "cohesive_energy_eV_per_atom": 5.2, "band_gap_eV": 0.0, "states_at_fermi_level_per_eV_per_atom": 0.86, "unenhanced_sommerfeld_coefficient_mJ_per_K2_per_mol_of_atoms": 2.03, "density_g_per_cm3": 11.07, "volume_Å3_per_atom": 13.93, "magnetic_order": "none", "dimensions_of_bonding": 3, "is_polar": false, "nearest_neighbours_Å": {"Rh–Rh": 2.66, "Ru–Rh": 2.66, "Mg–Rh": 2.69}, "neighbours": {"Mg": "12 Rh (4 at 2.69 and 8 at 2.75 Å) [cuboctahedron]", "Ru": "12 Rh (8 at 2.66 and 4 at 2.69 Å) [cuboctahedron]", "Rh1": "4 Mg at 2.69 Å and 8 Rh at 2.75 Å [cuboctahedron]", "Rh2": "8 Rh at 2.66 Å and 4 Ru at 2.69 Å [cuboctahedron]", "Rh3": "2 Ru at 2.66 Å, 8 Rh (2 at 2.66, 4 at 2.69 and 2 at 2.75 Å) and 2 Mg at 2.75 Å [cuboctahedron]"}, "shortest_distances_of_other_pairs_Å": {"Mg–Mg": 3.81, "Ru–Ru": 3.81, "Mg–Ru": 3.84}, "lowest_mixture_of_other_formulas": [{"formula": "MgRh7", "space_group": "Fm-3m", "share_of_atoms": 0.75, "formation_energy_eV_per_atom": -0.15, "structure_is_from": "Alexandria"}, {"formula": "MgRh3", "space_group": "Imm2", "share_of_atoms": 0.125, "formation_energy_eV_per_atom": -0.267, "structure_is_from": "the Materials Project"}, {"formula": "Ru", "share_of_atoms": 0.125}], "energy_above_that_mixture_meV_per_atom": 28}, "structure": {"cell": {"a": 3.806, "c": 7.689}, "sites": [["Mg", "1a", 0, 0, 0], ["Ru", "1b", 0, 0, 0.5], ["Rh", "1c", 0.5, 0.5, 0], ["Rh", "1d", 0.5, 0.5, 0.5], ["Rh", "4i", 0, 0.5, 0.2584]], "relaxed_in": "r²SCAN", "before_relaxation": {"source": "a calculated one from the Alexandria database", "space_group": "P4/mmm", "cell": {"a": 3.848, "c": 7.761}, "sites": [["Mg", "1a", 0, 0, 0], ["Ru", "1b", 0, 0, 0.5], ["Rh", "1c", 0.5, 0.5, 0], ["Rh", "1d", 0.5, 0.5, 0.5], ["Rh", "4i", 0, 0.5, 0.2581]]}}, "notes_on_the_results": {"notes": ["No lower state came from starting with parallel or opposed spins."]}, "run_times": {"relaxation_and_ground_state": ["The learned potential PET-MAD, first guess at the structure, which DFT may not use (8 atoms): 12 s on 4 vCPUs (AMD EPYC).", "r²SCAN single point, 18 runs: from 7 s (8 atoms, 384 k-points, light settings) to 36 s (16 atoms, 196 k-points, spin-polarised, light settings) on 4 vCPUs (AMD EPYC), summing to 4.3 min.", "r²SCAN single point (16 atoms, 192 k-points, spin-polarised, light settings): 16 s on 16 vCPUs (AMD EPYC).", "r²SCAN relaxation (8 atoms, 384 k-points, 7 steps): 18 s on 4 vCPUs (AMD EPYC).", "r²SCAN single point with band energies (8 atoms, 384 k-points, bands at 175 k-points): 16 s on 4 vCPUs (AMD EPYC).", "Together these used 24 vCPU-minutes."]}}